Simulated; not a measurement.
{"formula": "C22H36CoN6O12", "space_group": "P-1", "property": "electric field gradients and quadrupole couplings", "method": {"name": "r²SCAN+rVV10", "program": "dft", "known_error": "In our tests on 74 crystals, none a known magnet or with a U, 83 quadrupole couplings lay typically 10% from the measured ones, but small ones can be far off, and in four salts with nearly degenerate d orbitals Fe's Mössbauer splittings were mostly 1.6 to 3 times too large."}, "notes": ["The gradients are for atoms at rest. Vzz is the tensor's principal value of largest size. A coupling is the size of eQVzz/h, for the isotope's tabulated quadrupole moment Q (Stone, IAEA, INDC(NDS)-0833, 2021). A site's number counts its element's sites in the structure's order.", "The gradients are those of the magnetic state, whose order, uneven filling of the orbitals or slight distortion can give a site a gradient or an asymmetry that the structure's symmetry forbids. Where it makes a site's atoms differ, the largest is given. An NQR line leaves out the hyperfine field of that order, which would split it.", "Our tests had no ²H, and no ¹⁴N in a molecule. Where water or a CH₃, NH₃ or NH₄ group turns, a measured coupling is an average, and can be far smaller.", "The remaining notes are on the crystal's structure and ground state.", "Without a U, the gap in r²SCAN+rVV10 of a compound with moments on an open d shell can be several times too narrow.", "r²SCAN+rVV10 can choose the wrong magnetic order, or give one to a crystal that really has none."], "caution": "Some of these results are doubtful; see the notes after them.", "values": {"sites": {"N1": {"Vzz_1e21_V_per_m2": -5.32, "asymmetry": 0.45, "isotope": "14N", "quadrupole_coupling_size_MHz": 2.63, "highest_NQR_line_MHz": 2.27}, "N2": {"Vzz_1e21_V_per_m2": 3.34, "asymmetry": 0.72, "isotope": "14N", "quadrupole_coupling_size_MHz": 1.65, "highest_NQR_line_MHz": 1.53}, "N3": {"Vzz_1e21_V_per_m2": -7.74, "asymmetry": 0.12, "isotope": "14N", "quadrupole_coupling_size_MHz": 3.83, "highest_NQR_line_MHz": 2.98}, "H1": {"Vzz_1e21_V_per_m2": 2.74, "asymmetry": 0.03, "isotope": "2H", "quadrupole_coupling_size_MHz": 0.189, "highest_NQR_line_MHz": 0.143}, "H2": {"Vzz_1e21_V_per_m2": 1.14, "asymmetry": 0.4, "isotope": "2H", "quadrupole_coupling_size_MHz": 0.079, "highest_NQR_line_MHz": 0.067}, "H3": {"Vzz_1e21_V_per_m2": 2.74, "asymmetry": 0.08, "isotope": "2H", "quadrupole_coupling_size_MHz": 0.189, "highest_NQR_line_MHz": 0.146}, "H4": {"Vzz_1e21_V_per_m2": 2.86, "asymmetry": 0.03, "isotope": "2H", "quadrupole_coupling_size_MHz": 0.198, "highest_NQR_line_MHz": 0.149}, "H5": {"Vzz_1e21_V_per_m2": 2.85, "asymmetry": 0.02, "isotope": "2H", "quadrupole_coupling_size_MHz": 0.197, "highest_NQR_line_MHz": 0.149}, "H6": {"Vzz_1e21_V_per_m2": 2.71, "asymmetry": 0.07, "isotope": "2H", "quadrupole_coupling_size_MHz": 0.187, "highest_NQR_line_MHz": 0.144}, "H7": {"Vzz_1e21_V_per_m2": 2.77, "asymmetry": 0.06, "isotope": "2H", "quadrupole_coupling_size_MHz": 0.192, "highest_NQR_line_MHz": 0.147}, "H8": {"Vzz_1e21_V_per_m2": 2.72, "asymmetry": 0.03, "isotope": "2H", "quadrupole_coupling_size_MHz": 0.188, "highest_NQR_line_MHz": 0.142}, "H9": {"Vzz_1e21_V_per_m2": 2.7, "asymmetry": 0.03, "isotope": "2H", "quadrupole_coupling_size_MHz": 0.187, "highest_NQR_line_MHz": 0.141}, "H10": {"Vzz_1e21_V_per_m2": 2.94, "asymmetry": 0.15, "isotope": "2H", "quadrupole_coupling_size_MHz": 0.203, "highest_NQR_line_MHz": 0.16}, "H11": {"Vzz_1e21_V_per_m2": 2.61, "asymmetry": 0.07, "isotope": "2H", "quadrupole_coupling_size_MHz": 0.181, "highest_NQR_line_MHz": 0.139}, "H12": {"Vzz_1e21_V_per_m2": 2.87, "asymmetry": 0.02, "isotope": "2H", "quadrupole_coupling_size_MHz": 0.198, "highest_NQR_line_MHz": 0.15}, "H13": {"Vzz_1e21_V_per_m2": 3.68, "asymmetry": 0.11, "isotope": "2H", "quadrupole_coupling_size_MHz": 0.255, "highest_NQR_line_MHz": 0.198}, "H14": {"Vzz_1e21_V_per_m2": 2.08, "asymmetry": 0.15, "isotope": "2H", "quadrupole_coupling_size_MHz": 0.143, "highest_NQR_line_MHz": 0.113}, "H15": {"Vzz_1e21_V_per_m2": 2.53, "asymmetry": 0.09, "isotope": "2H", "quadrupole_coupling_size_MHz": 0.175, "highest_NQR_line_MHz": 0.135}, "H16": {"Vzz_1e21_V_per_m2": 2.72, "asymmetry": 0.07, "isotope": "2H", "quadrupole_coupling_size_MHz": 0.188, "highest_NQR_line_MHz": 0.144}, "H17": {"Vzz_1e21_V_per_m2": 2.68, "asymmetry": 0.04, "isotope": "2H", "quadrupole_coupling_size_MHz": 0.185, "highest_NQR_line_MHz": 0.141}, "H18": {"Vzz_1e21_V_per_m2": 2.76, "asymmetry": 0.09, "isotope": "2H", "quadrupole_coupling_size_MHz": 0.191, "highest_NQR_line_MHz": 0.147}, "Co": {"Vzz_1e21_V_per_m2": -15.3, "asymmetry": 0.3, "Vzz_axis": "at 15° to its shortest bond (to N)", "isotope": "59Co", "quadrupole_coupling_size_MHz": 155, "highest_NQR_line_MHz": 32.9}, "C1": {"Vzz_1e21_V_per_m2": 3.41, "asymmetry": 0.57}, "C2": {"Vzz_1e21_V_per_m2": -1.3, "asymmetry": 0.08}, "C3": {"Vzz_1e21_V_per_m2": 0.91, "asymmetry": 0.62}, "C4": {"Vzz_1e21_V_per_m2": 3.2, "asymmetry": 0.15}, "C5": {"Vzz_1e21_V_per_m2": 0.57, "asymmetry": 0.35}, "C6": {"Vzz_1e21_V_per_m2": -1.96, "asymmetry": 0.26}, "C7": {"Vzz_1e21_V_per_m2": -2.28, "asymmetry": 0.47}, "C8": {"Vzz_1e21_V_per_m2": 3.3, "asymmetry": 0.12}, "C9": {"Vzz_1e21_V_per_m2": 1.08, "asymmetry": 0.79}, "C10": {"Vzz_1e21_V_per_m2": 3.2, "asymmetry": 0.06}, "C11": {"Vzz_1e21_V_per_m2": 3.56, "asymmetry": 0.55}, "O1": {"Vzz_1e21_V_per_m2": 11.6, "asymmetry": 0.06, "isotope": "17O", "quadrupole_coupling_size_MHz": 7.2, "highest_NQR_line_MHz": 2.16}, "O2": {"Vzz_1e21_V_per_m2": -11.8, "asymmetry": 0.56, "isotope": "17O", "quadrupole_coupling_size_MHz": 7.28, "highest_NQR_line_MHz": 2.07}, "O3": {"Vzz_1e21_V_per_m2": -10.9, "asymmetry": 0.84, "isotope": "17O", "quadrupole_coupling_size_MHz": 6.77, "highest_NQR_line_MHz": 1.84}, "O4": {"Vzz_1e21_V_per_m2": -12.8, "asymmetry": 0.77, "isotope": "17O", "quadrupole_coupling_size_MHz": 7.89, "highest_NQR_line_MHz": 2.17}, "O5": {"Vzz_1e21_V_per_m2": -12.7, "asymmetry": 0.63, "isotope": "17O", "quadrupole_coupling_size_MHz": 7.85, "highest_NQR_line_MHz": 2.21}, "O6": {"Vzz_1e21_V_per_m2": -12.6, "asymmetry": 0.53, "isotope": "17O", "quadrupole_coupling_size_MHz": 7.8, "highest_NQR_line_MHz": 2.23}}}, "structure": {"cell": {"a": 7.074, "b": 9.198, "c": 10.976, "alpha": 75.36, "beta": 84.54, "gamma": 68.43}, "sites": [["N", "2i", 0.1409, 0.7531, 0.0466], ["N", "2i", 0.3094, 0.493, 0.1051], ["N", "2i", 0.3815, 0.0171, 0.6297], ["H", "2i", 0.0097, 0.6431, 0.3414], ["H", "2i", 0.0736, 0.5986, 0.7761], ["H", "2i", 0.0641, 0.0929, 0.6303], ["H", "2i", 0.101, 0.5648, 0.5645], ["H", "2i", 0.198, 0.7174, 0.4947], ["H", "2i", 0.18, 0.1067, 0.4783], ["H", "2i", 0.1934, 0.9156, 0.5773], ["H", "2i", 0.2051, 0.4549, 0.3661], ["H", "2i", 0.2565, 0.7789, 0.2558], ["H", "2i", 0.3105, 0.1019, 0.9383], ["H", "2i", 0.3239, 0.2415, 0.6705], ["H", "2i", 0.3609, 0.515, 0.5296], ["H", "2i", 0.3926, 0.9134, 0.9551], ["H", "2i", 0.4032, 0.3842, 0.1622], ["H", "2i", 0.3798, 0.115, 0.2509], ["H", "2i", 0.4265, 0.2224, 0.5176], ["H", "2i", 0.4578, 0.5899, 0.2819], ["H", "2i", 0.4172, 0.8758, 0.3469], ["Co", "1a", 0, 0, 0], ["C", "2i", 0.0143, 0.7877, 0.8409], ["C", "2i", 0.1299, 0.6828, 0.9527], ["C", "2i", 0.1704, 0.5812, 0.366], ["C", "2i", 0.1936, 0.0345, 0.575], ["C", "2i", 0.2097, 0.5954, 0.4955], ["C", "2i", 0.2348, 0.5188, 0.9884], ["C", "2i", 0.251, 0.6352, 0.1378], ["C", "2i", 0.2641, 0.3893, 0.924], ["C", "2i", 0.2952, 0.651, 0.2618], ["C", "2i", 0.4302, 0.1601, 0.6168], ["C", "2i", 0.4875, 0.8804, 0.7081], ["O", "2i", 0.0077, 0.2751, 0.248], ["O", "2i", 0.0632, 0.0656, 0.165], ["O", "2i", 0.1832, 0.4306, 0.8165], ["O", "2i", 0.2774, 0.0115, 0.9242], ["O", "2i", 0.3638, 0.2473, 0.9803], ["O", "2i", 0.446, 0.7561, 0.7327]], "relaxed_in": "r²SCAN+rVV10", "starting_structure": "a measured one from the Crystallography Open Database"}, "ground_state": {"method": "r²SCAN+rVV10", "program": "dft", "energy_above_hull_meV_per_atom": 123, "magnetic_order": "ferromagnetic", "kind_of_order_is_decided_in_this_method": false}, "notes_on_the_results": {"notes": ["By Löwdin's projections, Co's d orbitals hold 7.25 electrons, and dxy + dx²−y² − (dxz + dyz)/2 − dz² is −0.40, with z along the axis of Vzz. These counts move charge from anions to cations, so they compare only between sites with like neighbours, and to about 0.03 electron. A positive imbalance makes Vzz more positive, but uneven p orbitals, which aren't counted, often outweigh it.", "Where the asymmetry is near 1, Vzz's sign and axis say little.", "The remaining notes are on the crystal's structure and ground state.", "Its volume ends 8% smaller than in the measured structure from which it began. The calculation leaves out thermal and zero-point expansion.", "The magnetic order is undecided, since the lowest states are too close to rank with confidence. The spins lie 7.1 Å or more apart and hardly couple, so they would be paramagnetic at all but the lowest temperatures."]}, "run_times": {"this_property": ["r²SCAN+rVV10 single point with electric field gradients (77 atoms, 72 k-points, spin-polarised): 4.8 min on 16 vCPUs (Intel Xeon).", "r²SCAN+rVV10 single point (77 atoms, 72 k-points, spin-polarised): 4.2 min on 16 vCPUs (Intel Xeon).", "Together these used 2.4 vCPU-hours."]}}